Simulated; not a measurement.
{"formula": "InMo4O6", "space_group": "P4/mbm", "property": "band gap", "method": {"name": "HSE06, without phonons or spin–orbit coupling", "program": "our DFT code", "known_error": "In our tests HSE06 left no gap in two magnets that are measured to have one of about 1 eV or more."}, "notes": ["The calculation keeps the crystal's symmetry, so it could miss a gap that needs orbitals or charges to order, or atoms to pair.", "Spin–orbit coupling, which is left out, can open a gap in a partly filled 4d or 5d shell.", "An atomic sphere holds only a third to three quarters of a 4d or 5d ion's spin.", "The remaining notes are on the crystal's structure and ground state.", "In r²SCAN+U, our DFT code puts Mo₂O₃, of which our lists have no measured sample, 0.2 eV per Mo below a mixture of Mo and MoO₂, with the metal at its fitted energy. VASP, whose U acts on other orbitals, puts it 0.1 eV above. So the energy of a reaction in which trivalent Mo changes its valence is unsure by a few tenths of an eV per Mo, which can bear on the energy above the hull.", "r²SCAN+U can choose the wrong magnetic order, or give one to a crystal that really has none."], "caution": "The crystal's structure or ground state is in some doubt; see the notes after the results.", "values": {"band_gap_eV": 0.0, "sizes_of_the_largest_moments_within_atomic_spheres_μB": {"Mo": 1.09}}, "structure": {"cell": {"a": 9.75, "c": 3.051}, "sites": [["In", "2a", 0, 0, 0], ["Mo", "4g", 0.1036, 0.6036, 0], ["Mo", "4h", 0.3488, 0.8488, 0.5], ["O", "4h", 0.2014, 0.7014, 0.5], ["O", "8i", 0.0457, 0.2452, 0]], "relaxed_in": "r²SCAN+U (U = 2.7 eV on Mo)", "starting_structure": "a calculated one from the Open Quantum Materials Database"}, "ground_state": {"method": "r²SCAN+U", "program": "our DFT code", "energy_above_hull_meV_per_atom": 279, "band_gap_eV": 0.0, "magnetic_order": "antiferromagnetic"}, "notes_on_the_results": {"notes": ["The remaining notes are on the crystal's structure and ground state.", "The lowest calculated mixture of competing phases rests on the fitted energy of Mo, with which that metal's compounds are usually off by 0.1 eV for each of its atoms, and seldom by over 0.3. Alloys and other metal-rich compounds of Mo are left out in r²SCAN+U, and one of them might lower the mixture.", "In its magnetic order, a distortion strains the crystal by up to 0.6% and shifts atoms by up to 0.07 Å, which is averaged out in the structure that is given.", "A U works against bonds between atoms of Mo or W, and favours moments in their place. In this crystal, atoms of Mo or W have moments, and their polyhedra share edges or faces. Not all such neighbours really bond. But if these do, their moments, their couplings and the gap may be false, and a form with shorter bonds may be more stable. An oxide may also seem much more stable than it is: of 36 with such moments, the U lowered the energy above the hull in 28, and by over 100 meV per atom in 11.", "The crystal comes out as a metal with its U, which suits insulators: a U favours moments, and an order of charges or orbitals that would open a gap can be missed."]}, "run_times": {"this_property": ["Our DFT code, HSE06 single point with band energies, 2 runs (44 atoms, 20 k-points, bands at 9 k-points, spin-polarised): 2.3 to 4.5 min each on 32 vCPUs (AMD EPYC).", "Our DFT code, PBEsol+U single point, 5 runs (44 atoms, 6 k-points, spin-polarised): 11 to 25 s each on 4 vCPUs (AMD EPYC), summing to 84 s.", "Our DFT code, PBEsol+U single point (44 atoms, 6 k-points, spin-polarised): 3 s on one H100 GPU.", "Our DFT code, PBEsol+U single point, 2 runs (44 atoms, 6 k-points, spin-polarised): 11 to 17 s each on 16 vCPUs (AMD EPYC).", "Our DFT code, PBEsol+U search for the lowest filling of the orbitals (44 atoms, 6 k-points, spin-polarised, light settings): 16 s on 16 vCPUs (AMD EPYC).", "Together these used 3.9 vCPU-hours and 3 s of an H100."]}}